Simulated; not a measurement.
{"formula": "K3PbMn2Cl9", "space_group": "P-3m1", "property": "refractive index and optical absorption", "method": {"name": "r²SCAN+U+rVV10 by independent particles, moved to HSE06's gap, without excitons, local fields, phonons or spin–orbit coupling", "program": "dft", "known_error": "We have no test on magnets, and in our tests on 54 other crystals with direct gaps over 1.2 eV, it missed the refractive index measured below the gap by 3% on average."}, "notes": ["In a magnet one shift for all transitions is crude, and those within an ion's own shell, which colour many such crystals, are missing. If p, d or f levels of Pb form a band edge, spin–orbit coupling mixes them, which can brighten a weak or forbidden transition, though not one that parity forbids, and can shrink the spread between polarisations.", "Spin–orbit coupling, which is left out, narrows the band gap by an estimated 0.64 eV, and may move the onsets by as much.", "The onsets share the error of HSE06's gap. In our tests on 44 magnetic insulators of 3d metals, HSE06 missed the measured gap, mostly an edge of absorption, by 0.7 eV on average, and was usually too wide.", "The remaining notes are on the crystal's structure and ground state.", "In our tests on five chlorides and bromides, the gap in r²SCAN with a U was up to 1.5 eV too narrow.", "With spin–orbit coupling a gap in r²SCAN+U+rVV10 is usually too narrow, so it needn't be nearer the real one than the gap without.", "r²SCAN+U+rVV10 can choose the wrong magnetic order, or give one to a crystal that really has none."], "values": {"refractive_index_at_long_wavelengths": 1.77, "electronic_permittivity": 3.14, "refractive_index_at_589_nm": 1.81, "refractive_index_at_589_nm_by_polarisation": {"across c": 1.8, "along c": 1.84}, "birefringence_at_long_wavelengths": 0.036, "birefringence_at_589_nm": 0.041, "abbe_number": 26, "onset_of_direct_absorption_at_1_per_μm_eV": 4.65, "onset_above_band_gap_eV": 0.08, "onset_of_direct_absorption_at_10_per_μm_eV": 4.76, "direct_absorption_at_589_nm_per_μm": 0, "efficiency_of_an_ideal_solar_cell_0.5_μm_thick_by_direct_absorption_percent": 0.0}, "structure": {"cell": {"a": 7.199, "c": 9.434}, "sites": [["K", "1a", 0, 0, 0], ["K", "2d", "1/3", "2/3", 0.2731], ["Pb", "1b", 0, 0, 0.5], ["Mn", "2d", "1/3", "2/3", 0.8437], ["Cl", "3e", 0.5, 0, 0], ["Cl", "6i", 0.1698, 0.8302, 0.6962]], "relaxed_in": "r²SCAN+U+rVV10 (U = 1.7 eV on Mn)", "starting_structure": "a calculated one from the Alexandria database"}, "ground_state": {"method": "r²SCAN+U+rVV10", "program": "dft", "energy_above_hull_meV_per_atom": 69, "magnetic_order": "antiferromagnetic"}, "notes_on_the_results": {"notes": ["Every transition is moved up by 0.66 eV, which makes the least direct gap 4.65 eV, as in HSE06. The band gap in HSE06 is 4.57 eV, and without phonons nothing is absorbed between the two.", "The transition across r²SCAN+U+rVV10's least direct gap, at H, is weak: its Kane energy 2|p|²/m is 0.60 eV, as a mean over polarisations (0.90 across c and 0.00 along c). The first transition at that point whose mean Kane energy is 1 eV or more lies 1.52 eV higher.", "Some polarisation reaches 1 per μm at 4.65 eV, and at 4.74 eV all of them do, a spread of 0.08 eV. By axis, it is first reached at 4.65 eV across c and 4.74 eV along c.", "Up to 12 eV, the mean ε₂, smoothed by 0.1 eV, has peaks of 3.0 at 5.5 eV, 3.1 at 6.2 eV, 2.3 at 7.6 eV and 3.6 at 10.1 eV."]}, "run_times": {"this_property": ["HSE06 single point with band energies (15 atoms, 18 k-points, bands at 3 k-points, spin-polarised): 85 s on 16 vCPUs (Intel Xeon).", "r²SCAN+U+rVV10 single point with independent-particle optics (15 atoms, 100 k-points, 153 bands, k·p interpolation between the k-points, spin-polarised): 85 s on 16 vCPUs (Intel Xeon).", "r²SCAN+U+rVV10 single point with independent-particle optics (15 atoms, 100 k-points, 1 k-point for the optics, 47 empty bands, spin-polarised): 57 s on 16 vCPUs (Intel Xeon).", "Together these used 61 vCPU-minutes."]}}